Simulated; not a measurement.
{"formula": "VFeNi14", "space_group": "P4/mmm", "property": "magnetic ground state among collinear orders", "method": {"name": "r²SCAN", "program": "dft", "known_error": "On metals of V to Ni other than oxides and halides in our tests, it told rightly whether a magnet has a net moment or is an antiferromagnet in 82 of 96, made strong magnets' net moments 14% too large on average, and gave moments to 13 of 22 that have no magnetic order. Its competing phases and elements may have used any of our builds. Put on one zero, their energies agreed within 0.13 meV per atom in nine of ten, but about one magnetic run in fifty ended in another state."}, "notes": ["The moments are spins alone, and a site's is that within a sphere whose radius is about 0.4 of its atom's shortest bond.", "A label such as Ni1 counts that element's sites, in the structure's order.", "Moments that are too large can reverse the polarisation's sign, as they do in iron.", "r²SCAN puts the magnetic metals Cr, Fe and Co too low in energy beside many of their compounds, so one that has been made can seem unstable, most of all where that element is among its competing phases.", "In our tests r²SCAN made most magnetic metals' net moments too large, a few by over half. A weak moment can be several times too large, and even a large one may not be real."], "caution": "Some of these results are doubtful; see the notes after them.", "values": {"magnetic_order": "ferrimagnetic", "kind_of_order_is_decided_in_this_method": true, "net_moment_μB_per_formula_unit": 10.83, "magnetisation_T": 0.74, "site_moments_μB": {"V": -0.56, "Fe": 3.23, "Ni1": 0.87, "Ni2": 0.73, "Ni3": 0.75, "Ni4": 0.51, "Ni5": 0.62}, "spin_polarisation_at_fermi_level_percent": -69, "list_of_orders": [{"order": "parallel spins on Fe with V opposed", "energy_meV_per_magnetic_atom": 0}, {"order": "spins opposed in none of the Fe–Fe pairs at 4.96 Å and half at 6.97 Å", "energy_meV_per_magnetic_atom": 10.9}, {"order": "spins opposed in half of the Fe–Fe pairs at 4.96 Å and none at 6.97 Å", "energy_meV_per_magnetic_atom": 28}, {"order": "spins opposed in none of the Fe–Fe pairs at 4.96 Å and all at 6.97 Å", "energy_meV_per_magnetic_atom": 30}, {"order": "spins opposed in all of the Fe–Fe pairs at 4.96 Å and none at 6.97 Å", "energy_meV_per_magnetic_atom": 49}]}, "structure": {"cell": {"a": 4.958, "c": 6.971}, "sites": [["V", "1a", 0, 0, 0], ["Fe", "1c", 0.5, 0.5, 0], ["Ni", "1b", 0, 0, 0.5], ["Ni", "1d", 0.5, 0.5, 0.5], ["Ni", "2e", 0, 0.5, 0.5], ["Ni", "2f", 0, 0.5, 0], ["Ni", "8r", 0.2496, 0.2496, 0.2507]], "relaxed_in": "r²SCAN", "starting_structure": "a calculated one from the Alexandria database"}, "ground_state": {"method": "r²SCAN", "program": "dft", "energy_above_hull_meV_per_atom": 32}, "notes_on_the_results": {"notes": ["By their coarse meshes of k-points, the list's energies can be several meV off.", "The polarisation is averaged over about 0.1 eV, and is negative since it favours the minority spin.", "Spins are opposed in all of the Ni5–V pairs at 2.47 Å and in none of the Ni4–Ni5 pairs at 2.48 Å.", "This is the lowest state found from nine collinear starts. The list's distances and energies, per V or Fe or Ni atom, are from rougher runs with fewer k-points, on the structure relaxed from parallel spins. With the two compared states relaxed and with the full k-points, the best other state of short period whose large spins aren't parallel (spins opposed in half of the pairs at 4.96 Å and none at 6.97 Å) lies 17.4 meV per V or Fe or Ni atom higher. An order that turns over less often, as with two layers up and two down, or unevenly, as with one spin in four, lies closer to parallel spins, at +10.6 meV per V or Fe or Ni atom with the full k-points, but isn't counted as the best other state. The list leaves out further states, from +37 up."]}}